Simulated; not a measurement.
{"material": "amorphous Al₅₂B₂₅Si₂₃ oxide", "nominal_atomic_percent": {"Al": 19.89, "B": 9.56, "O": 61.76, "Si": 8.8}, "how_its_cells_were_made": "The learned potential PET-MAD-S 1.6 cooled 6 melts of about 102 atoms (starting temperature 3900 to 4300 K) at 110 to 120 K/ps, with its pressure corrected to DFT's, to 45% of their starting temperature, and then to 300 K in a few ps. VASP, in r²SCAN+rVV10 without spin, then relaxed each glass's atoms and volume at 0 K. Springs kept the hot anions from pairing. So fast a quench leaves more disorder than a real glass has, and the composition may really crystallise or unmix.", "cell": "Number 2 of 6. One cell's values scatter about the glass's.", "atoms_in_the_cell": {"Al": 20, "B": 10, "O": 63, "Si": 9}, "structure": {"method": "A learned potential's quench, last relaxed in r²SCAN+rVV10 by our DFT code.", "cubic_cell_side_angstrom": 10.706, "positions_angstrom": {"Al": [[0.18, 7.08, 1.2], [7.69, 4.0, 7.45], [10.24, 2.49, 7.97], [1.61, 9.67, 10.3], [3.3, 8.98, 8.19], [3.27, 0.6, 5.97], [3.21, 0.02, 3.23], [0.98, 5.38, 3.58], [8.34, 5.95, 10.04], [5.58, 4.71, 4.38], [2.95, 4.06, 4.82], [10.48, 9.69, 2.6], [5.83, 9.77, 7.12], [2.63, 5.4, 0.74], [7.19, 3.35, 10.43], [3.0, 5.94, 8.72], [4.78, 3.91, 1.85], [8.04, 0.88, 7.7], [5.83, 1.49, 0.97], [1.55, 6.88, 6.12]], "B": [[9.69, 10.15, 5.4], [7.33, 0.45, 5.44], [7.25, 5.31, 1.99], [7.9, 0.87, 10.47], [4.49, 6.83, 0.48], [0.44, 1.09, 0.91], [5.66, 7.12, 7.79], [1.8, 9.11, 4.27], [1.68, 2.23, 6.54], [9.71, 5.87, 7.2]], "O": [[4.43, 0.85, 4.55], [1.47, 6.06, 1.94], [8.62, 2.54, 7.24], [8.71, 5.17, 6.66], [4.45, 5.71, 1.27], [2.79, 2.53, 5.72], [7.74, 4.48, 9.16], [10.39, 3.44, 9.44], [9.87, 7.96, 2.43], [2.59, 7.28, 7.57], [3.31, 4.29, 8.18], [7.86, 7.63, 9.89], [4.09, 10.3, 7.21], [5.32, 2.03, 2.52], [7.62, 1.73, 0.83], [9.76, 8.97, 8.71], [4.94, 6.01, 8.16], [6.82, 6.99, 7.08], [0.72, 3.09, 6.87], [9.75, 10.06, 4.1], [8.28, 10.27, 10.53], [5.51, 10.7, 0.18], [7.35, 9.84, 8.21], [1.58, 5.33, 9.87], [2.57, 1.47, 2.63], [7.59, 1.59, 9.33], [6.14, 3.09, 4.82], [3.39, 9.39, 10.05], [10.66, 6.57, 6.61], [7.02, 0.72, 4.17], [2.68, 10.01, 4.84], [10.0, 0.72, 8.21], [7.83, 6.44, 2.46], [10.26, 0.3, 1.55], [0.83, 8.39, 0.38], [1.51, 9.57, 8.48], [3.43, 6.7, 10.28], [8.58, 0.1, 5.97], [4.08, 4.24, 3.48], [1.75, 0.92, 6.9], [5.51, 3.12, 0.29], [5.21, 7.96, 0.6], [0.55, 2.45, 1.28], [6.52, 0.73, 6.55], [2.93, 3.7, 1.21], [10.61, 9.68, 6.3], [10.02, 5.74, 3.7], [7.54, 4.94, 0.7], [6.36, 4.56, 2.66], [5.99, 3.62, 7.52], [1.93, 5.49, 5.07], [9.99, 5.78, 0.29], [9.83, 5.88, 8.66], [1.5, 9.55, 2.99], [3.97, 9.76, 2.02], [5.1, 8.33, 8.1], [1.28, 0.61, 10.67], [4.35, 4.76, 5.83], [6.23, 8.95, 5.6], [1.44, 7.96, 4.78], [6.1, 6.34, 4.68], [8.37, 7.62, 4.79], [1.5, 3.7, 3.44]], "Si": [[8.99, 6.94, 3.46], [5.72, 1.74, 4.09], [6.87, 7.48, 5.47], [0.03, 9.99, 7.88], [4.69, 4.5, 7.38], [4.54, 9.48, 0.56], [0.01, 4.97, 9.71], [1.87, 2.79, 2.13], [8.28, 9.09, 9.37]]}}, "density": {"method": "The volume that VASP's r²SCAN+rVV10 gave after the learned potential's quench.", "known_error": "It was 4% from the measured density (root mean square) in 45 oxide glasses and dense films.", "g_per_cm3": 2.58}, "thermal_conductivity": {"method": "Calculated by the harmonic theory of Allen and Feldman, in r²SCAN+rVV10 without spin, by our plane-wave PAW DFT code. That relaxed the cell's atoms again at its volume, to 0.003 eV/Å, and found its force constants by perturbation theory, at 500 eV and Γ. They were interpolated to 4×4×4 wavevectors, with the long-ranged forces of the Born charges. A mode's diffusivity sums its couplings to the others by the heat flux, and we gave that sum's delta function a Gaussian's standard deviation of 1.6 meV, which is four spacings of the lower half of the modes. The modes have Bose–Einstein statistics, and the structure is frozen at every temperature. Anharmonicity, the long free paths of sound waves, any electrons' heat and a film's interfaces are left out.", "known_error": "It usually reads low, and it failed its check on films. For about 55 bulk oxide glasses at room temperature, it gave a median 0.8 of the measured value, and 0.65 to 1.1 for eight in ten. About a quarter of those were measured as diffusivities, which we multiplied by our own heat capacities. For 19 oxide and nitride films the median was 0.8 too, but that range was 0.5 to 1.6, and it predicted the changes between one laboratory's films no better than assuming none. In–Zn and In–Ga–Zn oxides read 0.45 to 0.75, and no oxide of Hf or Zr could be checked. Other temperatures are nearly unchecked, and the cold values can be much lower still, as Si₃N₄'s was at 100 K.", "at_300_k_w_per_m_k": 0.942, "along_x_y_and_z_at_300_k_w_per_m_k": [0.932, 0.991, 0.902], "by_temperature_w_per_m_k": {"100 K": 0.41, "150 K": 0.607, "200 K": 0.754, "250 K": 0.862, "300 K": 0.942, "400 K": 1.05, "500 K": 1.11, "600 K": 1.15}}, "dielectric_response": {"method": "Perturbation theory in r²SCAN+rVV10 by our DFT code, on a shifted 2×2×2 mesh, with the ions' part from the harmonic modes at Γ. One soft mode can dominate that part in a cell.", "known_error": "These weren't themselves checked against measurements. In 356 oxide cells both constants were a median 2% above those of a method in VASP, whose static constant erred by about 25% against measured oxides. That one was 1.6 to 1.8 times too high for five of nine films with much La or Zr, and only 0.4 to 0.6 of the four highest measured constants, those of Nb₂O₅, SrTa₂O₆, LaLuO₃ and a bismuth borate.", "electronic_dielectric_constant": 2.45, "static_dielectric_constant": 5.58, "mean_born_charges_e": {"Al": 2.77, "B": 2.12, "O": -1.67, "Si": 3.17}}, "run_times": ["r²SCAN+rVV10 relaxation, perturbation theory with a field and Allen–Feldman sums in our DFT code (102 atoms): 420 s on 16 vCPUs (AMD EPYC)."]}